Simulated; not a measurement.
{"step": "Al(CH3CH(CH2)CH3)2Cl* → Al(CH3CH(CH2)CH3)Cl* + CH3CH(CH2)CH3*", "abbreviations": {"CH3CH(CH2)CH3": "isobutyl, C4H9"}, "face": "θ-CuAl₂(101)", "about": "Part of a network of reactions for the thermal atomic layer deposition of CuAl2 on itself. The slab was cut from the crystal at rev-vdW-DF2's lattice (a = 6.044, c = 4.870 Å), and is 6.3 Å thick, with its lowest 42% of atoms held and Al and Cu outermost. In rev-vdW-DF2 its surface energy is 20% above that of the lowest face that was tried, (001), at chemical potentials midway between those of the film's equilibria with its two neighbouring solids. In rev-vdW-DF2's tests of this slab with Cl, CO and an adatom, a finer k-mesh than the energies' moved an energy of adsorption by up to 0.03 eV (2.5%), a wider cell (where the site was the same) by 0.01 eV (1.1%), and more held layers by 0.11 eV (10.4%), where the percentages are of those energies' mean size. By rev-vdW-DF2's static energies this ending would take up more Al even at the film's Al-poor limit, so a lone fragment here binds to a face that would probably be partly covered. The film is taken to be this form of the crystal, though it may grow in another, or be amorphous.", "method": "Plane-wave PAW DFT in our DFT code. rev-vdW-DF2 made the structures and vibrations, from starts that learned potentials proposed, and r²SCAN+rVV10, optB88-vdW and RPBE are single points on those structures. optB88-vdW is close kin to rev-vdW-DF2, so their agreement shows little, and RPBE has no dispersion, so it binds large fragments too weakly. A star marks what is adsorbed. Each fragment is alone in its cell on a clean face, where a film that grows is crowded and rough. Energies are electronic, with no zero-point energy unless they say so. The slab is Al64Cu32, with its lowest 40 atoms held, in a cell of 1.88 nm² by 25 Å, with a dipole correction. Its k-mesh is 2×2 shifted for structures and 2×2 shifted for energies, which are extrapolated from a Gaussian smearing of 0.2 eV. Each energy had a search for lower electronic states. rev-vdW-DF2's also tested for a magnet, and the other methods have spin only where it found one. Wavenumbers are with the slab held still, so by the reduced mass the stretch of a bond to one of its atoms is too low, by up to about half where that atom is much the lighter. Reactants and products are each at their lowest found, and apart, from runs that aren't among those timed here. Free molecules and solids were relaxed in rev-vdW-DF2 too, in cells and meshes of their own, and each method has one cutoff for them and the slab. Atoms count as bonded within 1.22 times the sum of their covalent radii plus 0.1 Å, and hollows of different stacking aren't told apart.", "search": "The learned potential PET-MAD began 18 scans and 40 guesses with the bonds half made, and refined the lowest, which it also tried at 24 other places. Another learned potential climbed from 32 copies of the lowest tops. DFT tried 2 of the lowest paths, and a lower one may exist. Moves between sites and conformers are taken to be faster than the step. One calculator jumped between all these structures, which is the likely cause of any warning on its trajectory's energy.", "known_errors": ["Against 15 barriers of small molecules on Ru, Rh, Ir and NiAl, derived from measurements (three are those of functionals that match molecular beams, one of them RPBE), the mean absolute error was 0.41 eV (46% of the mean size) in rev-vdW-DF2, 0.50 (55%) in r²SCAN+rVV10, 0.35 (39%) in optB88-vdW and 0.16 (18%) in RPBE. On average rev-vdW-DF2 put the 7 from the gas 0.56 eV (77%) too low, the 5 splittings on the surface 0.29 eV (31%) too low and the 3 recombinations 0.28 eV (22%) too high. In rev-vdW-DF2, 29 differences between them of over 0.2 eV (0.87 on average) were 58% off, and 86% had the right sign. So rev-vdW-DF2 missed our pass mark (0.2 eV and 25%, with differences under 50% off and 85% right in sign). RPBE met it. Trends between faces are barely tested. No measured case had a halogen, a precursor or a large ligand, or was on Mo or a silicide.", "In all 26 whole reactions that were checked against tabulated enthalpies (of metal halides, carbonyls and RuO₄), all four methods put the way from the gaseous precursor to the film too far uphill, by a mean 1.6 to 1.9 eV a molecule (47% to 57% of the mean size). Their spread doesn't show this error, and how it's shared among the steps is unknown.", "A random 162 steps were searched again on PET-MAD alone, about three times as hard and from another seed. In rev-vdW-DF2 its top was over 0.1 eV lower (about 14% of a typical barrier) in 24, and that much higher in 11. Only 10 of the lower ones were converged saddles that lead to the products, and those were at most 0.5 eV lower.", "As a test of the program alone, VASP made r²SCAN+rVV10 single points on the same structures for 1099 steps of smaller fragments without spin. Its barriers differed from our DFT code's by a mean 0.004 eV (0.6% of their mean size), and by at most 0.03."], "outcome": "The top is a saddle that was converged on DFT's forces, with a negative curvature along its mode. DFT relaxations from its two sides gave the structures before and after it. Those could stop at 0.05 eV/Å, so either may be a shelf and no true minimum.", "top_above_the_reactants_eV": {"rev-vdW-DF2": 0.38, "r²SCAN+rVV10": 0.33, "optB88-vdW": 0.41, "RPBE": 0.55, "range": "0.22 eV, 53% of their mean size (0.08 eV without RPBE)"}, "top_above_the_free_molecule_eV": {"rev-vdW-DF2": -1.16, "r²SCAN+rVV10": -1.41, "optB88-vdW": -1.25, "RPBE": 0.33, "range": "1.74 eV, 168% of their mean size (0.25 eV without RPBE)", "signs": "differ, but only by RPBE's"}, "reaction_energy_eV": {"rev-vdW-DF2": -0.02, "r²SCAN+rVV10": -0.06, "optB88-vdW": 0.02, "RPBE": -0.14, "range": "0.16 eV, of values near zero (0.08 eV without RPBE)", "signs": "too near zero to tell"}, "rates": {"about": "By transition-state theory, at kT/h over the highest in free energy of the top and the two sides, with no tunnelling, diffusion or count of equivalent paths. Where two fragments meet, a constant is per site, and is to be multiplied by both coverages. The adsorbate's atoms vibrate harmonically on a rigid slab, with imaginary modes and those under 50 cm⁻¹ raised to that, which understates the entropy of what is loosely bound.", "°C": [200, 300, 400], "forward": {"rev-vdW-DF2_zero_point_change_to_the_top_eV": -0.01, "rev-vdW-DF2_prefactor_over_the_top_at_300_°C_per_s": "2.1e+12", "log10_rate_constant_per_s": {"rev-vdW-DF2": [8.4, 9.1, 9.6], "r²SCAN+rVV10": [8.9, 9.5, 10.0], "optB88-vdW": [8.0, 8.8, 9.3], "RPBE": [6.6, 7.6, 8.3], "range": [2.3, 1.9, 1.7], "range_without_RPBE": [0.9, 0.7, 0.7]}}, "backward": {"rev-vdW-DF2_zero_point_change_to_the_top_eV": 0.0, "rev-vdW-DF2_prefactor_over_the_top_at_300_°C_per_s": "5.4e+11", "log10_rate_constant_per_s": {"rev-vdW-DF2": [7.5, 8.3, 8.8], "r²SCAN+rVV10": [7.7, 8.4, 8.9], "optB88-vdW": [7.6, 8.3, 8.8], "RPBE": [4.4, 5.7, 6.6], "range": [3.3, 2.7, 2.3], "range_without_RPBE": [0.2, 0.1, 0.1]}}, "from_the_gas": {"about": "Of an ideal gas that is trapped at every collision, and then either leaves or takes this step, on 15 sites a nm².", "collisions_per_site_and_s_at_10_Pa": [6100.0, 5500.0, 5100.0], "log10_chance_per_collision": {"rev-vdW-DF2": [0.0, 0.0, 0.0], "r²SCAN+rVV10": [0.0, 0.0, 0.0], "optB88-vdW": [0.0, 0.0, 0.0], "RPBE": [-9.9, -9.1, -8.6], "range": [9.9, 9.1, 8.6], "range_without_RPBE": [0.0, 0.0, 0.0]}}}, "in_rev-vdW-DF2": {"apart": {"Al(CH3CH(CH2)CH3)2Cl*": "Al to 1 Al and 1 Cu; Cl to 1 Al", "Al(CH3CH(CH2)CH3)Cl*": "Al to 1 Al and 1 Cu; Cl to 1 Al", "CH3CH(CH2)CH3*": "C to 1 Al"}, "along_the_path": {"before": {"eV_against_the_top_on_the_structures_mesh": -0.02, "parting_Al1–C2_Å": 2.2, "bonded": "Al to 1 Al and 1 Cu; C to 1 Al; Cl to 1 Al"}, "top": {"eV_against_the_top_on_the_structures_mesh": 0.0, "parting_Al1–C2_Å": 2.48, "bonded": "Al to 1 Al and 1 Cu; C to 1 Al; Cl to 1 Al"}, "after": {"eV_against_the_top_on_the_structures_mesh": -0.44, "parting_Al1–C2_Å": 4.09, "bonded": "Al to 1 Al and 1 Cu; C to 1 Al"}}, "at_the_top": {"bonds_to_the_slab_Å": {"Al1–Cu(s)": [2.34], "Al1–Al(s)": [2.79], "C2–Al(s)": [2.1], "Cl28–Al(s)": [2.8]}, "own_bonds_Å": {"Al1–C2": 2.48, "C2–C5": 1.54, "C5–C7": 1.53, "C5–C11": 1.53, "Al1–C15": 1.97, "C15–C18": 1.54, "C18–C20": 1.53, "C18–C24": 1.53, "Al1–Cl28": 2.23}, "bader_charge_e": -0.26, "bader_charges_e": {"Al1": 2.07, "C2": -0.81, "C5": 0.08, "C7": 0.03, "C11": 0.01, "C15": -0.68, "C18": 0.08, "C20": 0.02, "C24": 0.03, "Cl28": -0.84}, "work_function_eV": {"clean": 4.58, "with_it": 4.33}, "d_band_centre_of_the_bonded_atoms_when_clean_eV": -3.3, "largest_move_of_a_slab_atom_Å": 0.2, "wavenumbers_cm-1": "91i 18 32 41 57 61 68 85 91 101 110 134 165 196 206 225 240 247 269 274 343 354 373 386 388 426 497 538 615 653 796 808 893 901 925 932 939 943 959 998 1045 1049 1135 1146 1152 1158 1178 1180 1291 1299 1301 1323 1345 1345 1359 1363 1369 1384 1421 1425 1434 1435 1445 1447 1449 1450 2810 2811 2878 2886 2901 2911 2916 2924 2929 2938 2970 2975 2988 2990 2993 2995 2997 3003", "structure_Å": "Al1 0.00 0.00 1.89; C2 1.12 -2.22 2.00; H3 1.81 -1.43 2.37; H4 1.85 -2.98 1.65; C5 0.36 -2.83 3.20; H6 -0.23 -2.04 3.69; C7 1.36 -3.37 4.23; H8 0.84 -3.76 5.11; H9 1.96 -4.19 3.79; H10 2.06 -2.58 4.56; C11 -0.62 -3.92 2.77; H12 -1.37 -3.53 2.06; H13 -1.17 -4.33 3.63; H14 -0.09 -4.75 2.28; C15 0.74 0.95 3.44; H16 0.84 0.29 4.32; H17 -0.09 1.65 3.68; C18 2.04 1.75 3.23; H19 2.04 2.17 2.19; C20 3.28 0.86 3.36; H21 3.27 0.03 2.63; H22 4.20 1.43 3.19; H23 3.32 0.41 4.37; C24 2.14 2.94 4.18; H25 3.06 3.52 4.01; H26 2.15 2.60 5.23; H27 1.28 3.62 4.05; Cl28 -2.12 -0.61 2.25; Cu(s) 0.14 0.42 -0.41; Al(s) 0.54 -1.98 -0.01; Al(s) -2.05 -0.98 -0.52"}}, "notes": ["Whatever has over nine atoms other than H is in a wider cell than the rest. Each energy is taken against its own cell's clean slab.", "No barrier was sought between the gas and its adsorbed state."], "run_times": ["a search for a fragment's poses with the learned potential PET-MAD (124 atoms): 1,495 s on 16 vCPUs (Intel Xeon).", "a search for a step's saddles with the learned potential PET-MAD (124 atoms): 3,250 s on 16 vCPUs (Intel Xeon).", "rev-vdW-DF2 search for a saddle and its ends in our DFT code, with the learned potential PET-MAD choosing the steps (124 atoms): 1,091 s on 16 vCPUs (AMD EPYC).", "rev-vdW-DF2 relaxation of a slab in our DFT code (96 atoms): 142 s on 16 vCPUs (Intel Xeon).", "rev-vdW-DF2 single point on a slab in our DFT code, with a search for lower electronic states, 3 runs (96 to 124 atoms): 40 to 200 s each on 16 vCPUs (Intel Xeon).", "r²SCAN+rVV10 single point on a slab in our DFT code, with a search for lower electronic states, 2 runs (96 to 124 atoms): 136 to 142 s each on 16 vCPUs (AMD EPYC, Intel Xeon).", "optB88-vdW single point on a slab in our DFT code, with a search for lower electronic states, 2 runs (96 to 124 atoms): 31 to 60 s each on 16 vCPUs (AMD EPYC, Intel Xeon).", "RPBE single point on a slab in our DFT code, with a search for lower electronic states, 2 runs (96 to 124 atoms): 27 to 45 s each on 16 vCPUs (AMD EPYC, Intel Xeon).", "searches for saddles and their ends with a learned potential, and not DFT (124 atoms): 10 s on one shared H100.", "rev-vdW-DF2 force constants of an adsorbate by finite differences in our DFT code, 5 runs (124 atoms): 636 to 2,029 s each on 16 vCPUs (AMD EPYC, Intel Xeon)."]}